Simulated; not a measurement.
{"formula": "InGa3N4", "space_group": "P3m1", "property": "Seebeck coefficient against doping and temperature", "of": {"carriers": "holes"}, "method": {"name": "Boltzmann equation at a constant relaxation time, on HSE06's bands with spin–orbit coupling, as our own script fitted them to its levels and r²SCAN's", "program": "The DFT code and BoltzTraP2 26.3.1", "known_error": "In our only tests with gaps over 1 eV in r²SCAN, on three oxides and TiCoSb, whose gaps reach 2.2 eV, it fell short of all 14 measured coefficients, typically by a third. Our checks add no k-points between the lines that a note describes, so a value can occasionally be off by several times what they show, above all where many bands cross near an edge, as in a supercell."}, "notes": ["Each mass is that of one parabolic band with as many holes and the same conductivity or Seebeck coefficient.", "While one sign of carrier conducts, the coefficient depends on how the relaxation time changes with energy, and not on its length. The second set of values has scattering in proportion to the density of states, which in doped crystals missed measurements by more, nearly always falling short, and sometimes had the wrong sign.", "The highest power factor is sought among the dopings of 10¹⁷ to 10²¹ per cm³ that give the coefficient the carriers' own sign, and leave the Fermi level within 0.5 eV of the gap.", "Doping only moves the Fermi level in the static crystal's bands, which is crude at 10²¹ per cm³. Phonon drag and polarons are left out, and whether the crystal can be so doped or so heated isn't calculated."], "caution": "Some of these results are doubtful; see the notes after them.", "structure": {"cell": {"a": 3.267, "c": 10.718}, "sites": [["In", "1a", 0, 0, 0], ["Ga", "1a", 0, 0, 0.4997], ["Ga", "1b", "1/3", "2/3", 0.2605], ["Ga", "1b", "1/3", "2/3", 0.7387], ["N", "1a", 0, 0, 0.2031], ["N", "1a", 0, 0, 0.6814], ["N", "1b", "1/3", "2/3", 0.4422], ["N", "1b", "1/3", "2/3", 0.9181]], "relaxed_in": "r²SCAN", "starting_structure": "a calculated one from the Alexandria database"}, "values": {"net_doping_per_cm3": [1e+18, 1e+19, 1e+20, 1e+21], "seebeck_coefficient_microvolt_per_K": {"300 K": [623, 425, 230, 53], "600 K": [685, 487, 289, 95], "900 K": [720, 521, 323, 128]}, "seebeck_coefficient_with_scattering_by_density_of_states_microvolt_per_K": {"300 K": [581, 386, 208, 50], "600 K": [671, 473, 277, 86], "900 K": [705, 507, 309, 112]}, "seebeck_coefficient_by_axis_microvolt_per_K": {"a": {"300 K": [624, 426, 231, 53], "600 K": [686, 487, 289, 95], "900 K": [719, 521, 322, 126]}, "c": {"300 K": [559, 361, 170, null], "600 K": [647, 449, 256, null], "900 K": [741, 543, 351, 219]}}, "conductivity_over_relaxation_time_1e18_per_ohm_m_s": {"300 K": [0.018, 0.18, 1.8, 18], "600 K": [0.018, 0.18, 1.8, 18], "900 K": [0.018, 0.18, 1.8, 17]}, "conductivity_over_relaxation_time_by_axis_1e18_per_ohm_m_s": {"a": {"300 K": [0.026, 0.26, 2.6, 27], "600 K": [0.027, 0.27, 2.7, 26], "900 K": [0.026, 0.26, 2.6, 25]}, "c": {"300 K": [0.0011, 0.011, 0.092, null], "600 K": [0.00073, 0.0072, 0.068, null], "900 K": [0.00067, 0.0067, 0.066, 0.66]}}, "undoped_seebeck_coefficient_microvolt_per_K": {"900 K": -797}, "undoped_seebeck_coefficient_with_scattering_by_density_of_states_microvolt_per_K": {"900 K": -1013}, "undoped_seebeck_coefficient_by_axis_microvolt_per_K": {"a": {"900 K": -668}, "c": {"900 K": -1067}}, "undoped_conductivity_over_relaxation_time_1e18_per_ohm_m_s": {"900 K": 7e-05}, "undoped_conductivity_over_relaxation_time_by_axis_1e18_per_ohm_m_s": {"a": {"900 K": 7.1e-05}, "c": {"900 K": 6.9e-05}}, "undoped_carriers_of_each_sign_per_cm3": {"900 K": 450000000000000.0}, "fermi_level_below_the_valence_band_top_eV": {"300 K": [-0.12, -0.06, 0.01, 0.15], "600 K": [-0.29, -0.17, -0.04, 0.15], "900 K": [-0.47, -0.3, -0.11, 0.13]}, "conductivity_mass_in_electron_masses": {"300 K": [1.6, 1.6, 1.6, 1.5], "600 K": [1.6, 1.6, 1.6, 1.6], "900 K": [1.6, 1.6, 1.6, 1.6]}, "seebeck_mass_in_electron_masses": {"300 K": [2.7, 2.7, 2.7, 1.8], "600 K": [2.2, 2.2, 2.2, 1.7], "900 K": [1.9, 1.9, 1.9, 1.6]}, "highest_power_factor_over_relaxation_time_1e10_W_per_m_K2_s": {"300 K": 11, "600 K": 21, "900 K": 30}, "doping_at_that_power_factor_per_cm3": {"300 K": 2e+20, "600 K": 4e+20, "900 K": 6e+20}, "seebeck_coefficient_at_that_power_factor_microvolt_per_K": {"300 K": 160, "600 K": 170, "900 K": 171}, "gap_of_these_bands_eV": 1.85}, "ground_state": {"method": "r²SCAN", "program": "dft", "energy_above_hull_meV_per_atom": 64, "magnetic_order": "none"}, "notes_on_the_results": {"notes": ["The bands are r²SCAN's, corrected by a fit to HSE06's own levels at 47 k-points. Near the edges the fit misses a point that is left out of it by about 2 meV, on average.", "The bands have a gap of 1.85 eV, against a gap of 1.07 eV in r²SCAN with spin–orbit coupling.", "Within 0.3 eV of their top, the valence bands have maxima at Γ (one valley) and at Γ (one valley, 0.02 eV lower).", "The sums count the calculated bands' states within 1.2 eV of the band edges, with BoltzTraP2's limit on the Fermi function's argument (fd._FD_XMAX) set to 60. For the second set, our script finds the mean squared velocity at each energy in bins of 0.005 meV, on up to eight randomly shifted k-meshes.", "BoltzTraP2 interpolated the bands from 202 k-points that symmetry leaves distinct, and misses further points near the edges by about 1 meV. The crystal's lattice planes lie up to 10.7 Å apart, so each k-point near a band edge was put on a line of 16 across the zone, at right angles to those planes. As a check, the sums were repeated with lines of half as many, and with a Fourier series that is smoother from one line to the next, each time with other random shifts. That changes the given tables of Seebeck coefficients and conductivities by 4% or less, with a coefficient's size taken as at least 86 μV/K and at most 500. Any that it changes by over 5%, or doesn't give, is null, as is an axis's coefficient wherever its conductivity is. So is any mass or power factor that rests on one, or itself changes by over 10%, or whose best doping isn't settled. The values along an axis are null wherever it conducts under 2% as well as the best, since the fit's errors of a few meV can exceed the bands' own dispersion along it.", "The undoped values hang on the gap, and the coefficient above all on the assumption that electrons and holes have the same relaxation time. At 900 K they hold only for a perfect crystal, since a real one's defects can outnumber so few carriers. At 300 and 600 K so few carriers cross the gap that they aren't given.", "The values without an axis are for grains of all orientations side by side. It can conduct under 5% as well along c as it does at best, so the coefficient there is of little use.", "The remaining notes are on the crystal's structure and ground state.", "At its size, the gap in r²SCAN is typically 20 to 40% too narrow, by our tests, and can be under half the real one."]}, "run_times": {"this_property": ["r²SCAN+SOC single point with band energies, 3 runs (8 atoms, 144 k-points): from 6 s (bands at 34 k-points) to 13 s (bands at 30 k-points) on 16 vCPUs (AMD EPYC), summing to 31 s.", "r²SCAN+SOC single point with band energies (8 atoms, 144 k-points, bands at 14 k-points): 14 s on 4 vCPUs (AMD EPYC).", "Gaussian-process model of a hybrid's correction to the bands, 3 runs: 1 to 2 s each on 4 vCPUs (Intel Xeon), summing to 4 s.", "HSE06+SOC single point with band energies, 2 runs (8 atoms, 72 k-points, light settings): 91 s (bands at 15 k-points) and 93 s (bands at 18 k-points) on 16 vCPUs (AMD EPYC).", "r²SCAN+SOC single point with band energies (8 atoms, 144 k-points, bands at 99 k-points): 29 s on 16 vCPUs (Intel Xeon).", "BoltzTraP2, band interpolation and Boltzmann transport, 3 runs (8 atoms, 16 bands): from 17 s (166 irreducible k-points) to 25 s (202 irreducible k-points) on 4 vCPUs (AMD EPYC), summing to 59 s.", "BoltzTraP2, band interpolation and search for valleys (8 atoms, 16 bands, 109 irreducible k-points): 5 s on 4 vCPUs (AMD EPYC).", "Together these used 71 vCPU-minutes."]}}